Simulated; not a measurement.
{"formula": "Sr2Au2Ge3", "space_group": "Cmcm", "property": "plasma frequency and Fermi velocity", "method": {"name": "r²SCAN", "program": "The DFT code and BoltzTraP2 26.3.1", "known_error": "In our tests on 28 metals, its plasma frequencies missed the measured ones by 13% in the median and were mostly too high, most of all in the magnets Fe and FeSn, at 1.7 and 2.6 times the measured."}, "notes": ["BoltzTraP2 interpolated the bands from 136 irreducible k-points. The sums over the Fermi surface are at 300 K, without spin–orbit coupling. The plasma frequency is Drude's, unscreened. All electrons are taken to have one mean free path λ, which isn't calculated. Correlations that make electrons heavier are left out."], "structure": {"cell": {"a": 4.641, "b": 19.463, "c": 7.134}, "sites": [["Sr", "4c", 0, 0.0607, 0.25], ["Sr", "4c", 0, 0.84, 0.25], ["Au", "8f", 0, 0.3174, 0.5548], ["Ge", "4c", 0, 0.2283, 0.25], ["Ge", "8f", 0, 0.4437, 0.0771]], "relaxed_in": "r²SCAN", "starting_structure": "a calculated one from the Alexandria database"}, "values": {"plasma_frequency_eV": 3.44, "rms_fermi_velocity_1e5_m_per_s": 6.16, "resistivity_times_mean_free_path_1e-16_ohm_m2": 26.8, "lowest_plasma_frequency_eV": 2.64, "highest_plasma_frequency_eV": 4.4, "resistivity_times_mean_free_path_along_best_axis_1e-16_ohm_m2": 16.5, "resistivity_times_mean_free_path_along_worst_axis_1e-16_ohm_m2": 46.3}, "ground_state": {"method": "r²SCAN", "program": "dft", "energy_above_hull_meV_per_atom": 66, "magnetic_order": "none"}, "notes_on_the_results": {"notes": ["The plasma frequency is 4.40 eV along a, 3.02 along c and 2.64 along b, with a root mean square of 3.44. On their own k-mesh, these sums have 0.27 states per eV and atom at the Fermi level.", "The resistivity times λ is 16.5 × 10⁻¹⁶ Ω m² along a, 33.8 along c and 46.3 along b, with a harmonic mean of 26.8."]}, "run_times": {"this_property": ["r²SCAN single point with band energies, 3 runs (14 atoms, 162 k-points): from 11 s (bands at 51 k-points) to 36 s (bands at 320 k-points) on 16 vCPUs (AMD EPYC), summing to 62 s.", "BoltzTraP2, band interpolation and Boltzmann transport, 2 runs (14 atoms, 5 bands): 3 s (51 irreducible k-points) and 3 s (136 irreducible k-points) on 4 vCPUs (Intel Xeon).", "Together these used 17 vCPU-minutes."]}}